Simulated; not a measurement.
{"material": "C2/m NbSb₂(20-1) on P4/mmm TiAl(101)", "family": "joints between two conductors", "design": {"substrate": "TiAl", "film": "NbSb2", "fit": 1}, "method": "One abrupt interface between two stoichiometric slabs in vacuum, at 0 K, with the film strained to the substrate. Indices are on the axes of each space group's standard setting. Each crystal was relaxed beforehand in r²SCAN+rVV10 in VASP. The learned potential PET-MAD ranked its faces and endings, and with D3 chose the arrangement, and but for magnetic metals and some other magnets set the film's thinning and inner displacements and each slab's far face, which DFT holds as they are. r²SCAN+rVV10 in our DFT code (PAW, 480 eV, dipole correction) relaxed up to 6 Å on each side of the interface, and the same atoms of each slab alone, for up to three pairs of endings. The values are those of the pair with the highest work of separation less the cost of its two cuts, which is the potential's less what the bare slabs gain in DFT.", "check_against_measurements": {"summary": "The works were compared with published values for 30 pairs. The 6 pairs of solid elements, whose values rest on estimated surface energies, were 0.27 J/m² off (root mean square), but the 24 of a metal on a carbide, nitride or boride, mostly measured as liquid drops and then raised by 28% (the median by which the solid metals' calculated surface energies exceed their liquids' measured surface tensions), were 1.3 J/m² too high on average, and their differences hardly beat predicting none (1.15 against 1.26 J/m²). The work functions of 41 faces, nearly all of elements, were 0.31 eV off, and 0.11 eV too low on average. Works between other compounds, and the distance, are unchecked. About a fifth of the library was added after this comparison: most of its magnets, ordered alloys and semimetals, every crystal of over 24 atoms, and those with Pr, Nd or a noble gas.", "properties": {"work of separation": {"bar": "missed, with an error in a change of 1.18 J/m², against a bar of 0.45 and 1.44 for predicting no change", "least_change_taken_as_resolved": "1.45 J/m²"}, "contact potential": {"bar": "missed, with an error in a change of 0.41 eV, against a bar of 0.30 and 0.82 for predicting no change", "least_change_taken_as_resolved": "0.45 eV"}}}, "warnings": ["Nothing tests how far the two crystals would react in time, or whether this interface could be grown. Other faces, endings or oxygen contents can give very different values."], "caution": "Some of these results are doubtful; see the notes after them.", "substrate": {"formula": "TiAl", "space_group": "P4/mmm", "lattice_lengths_A": [2.806, 2.806, 4.061], "face": "(101)", "cells_in_the_ending": 1, "outer_planes_before_relaxing": "TiAl, TiAl at 2.3 Å", "on_the_relaxed_bare_face": "each element's outermost atom lies at a depth of 0.0 Å for Al and 0.1 Å for Ti", "bare_work_function_eV": 4.4}, "film": {"formula": "NbSb2", "space_group": "C2/m", "lattice_lengths_A": [10.262, 3.658, 8.371], "face": "(20-1)", "cells_in_the_ending": 1, "outer_planes_before_relaxing": "Sb, Sb at 0.3 Å, Nb at 1.0 Å, Nb at 2.1 Å", "on_the_relaxed_bare_face": "each element's outermost atom lies at a depth of 0.0 Å for Sb and 1.0 Å for Nb", "note": "The lattice lengths are the unstrained crystal's, and the bare levels the strained film's.", "bare_work_function_eV": 4.8}, "fit": "3 cells of NbSb₂(20-1) on 6 of TiAl(101), with [112] along [1-2-1], in 83.1 Å² and 114 atoms; the film is strained by +4.9% and −1.2% in the plane and −0.8% along its normal", "values": {"work_of_separation_J_per_m2": 2.3, "shortest_distance_across_A": 2.65, "contact_potential_eV": 0.4}, "standard_errors": {}, "definitions": {"work_of_separation_J_per_m2": "The energy to part the interface into two relaxed slabs, with the film still strained.", "shortest_distance_across_A": "The shortest distance between an atom of the substrate and one of the film.", "contact_potential_eV": "The film's work function less the substrate's, on the bare faces that join."}, "search": ["the learned potential PET-MAD, with D3's dispersion, relaxed 32 placings, and has a work of separation of 2.58 J/m² for this one", "TiAl ends, before relaxing and in one cell of its face, in TiAl, TiAl at 2.3 Å", "NbSb₂ ends, before relaxing and in one cell of its face, in Sb, Sb at 0.3 Å, Nb at 1.0 Å, Nb at 2.1 Å", "TiAl's (101) is (111) on the fcc-like axes that are often used for it"], "other_endings": [], "bonding": "shortest distance across 2.65 Å (Sb–Ti, the film's atom first); contacts within 1.17 times their covalent radii and 0.7 Å of both atoms' shortest: Sb–Ti 12.0 per nm² at 2.65–3.17 Å, Sb–Al 7.2 per nm² at 2.66–3.01 Å, Nb–Ti 2.4 per nm² at 3.21–3.38 Å", "structure": {"cell_A": [[5.612, 4.936, 0.0], [-5.612, 9.873, 0.0], [0.0, 0.0, 38.4]], "symbols": "Ti Al Ti Al Ti Al Ti Al Ti Al Ti Al Ti Al Ti Al Ti Al Ti Al Ti Al Ti Al Ti Al Ti Al Ti Al Ti Al Ti Al Ti Al Ti Al Ti Al Ti Al Ti Al Ti Al Ti Al Ti Al Ti Al Ti Al Ti Al Ti Al Ti Al Sb Sb Nb Nb Sb Sb Sb Sb Nb Nb Sb Sb Sb Sb Nb Nb Sb Sb Sb Sb Nb Nb Sb Sb Sb Sb Nb Nb Sb Sb Sb Sb Nb Nb Sb Sb Sb Sb Nb Nb Sb Sb Sb Sb Nb Nb Sb Sb Sb Sb Nb Nb Sb Sb", "substrate_atoms": 60, "positions_from_the_learned_potential_A": [[-2.81, 8.44, 7.09], [-1.4, 5.99, 6.97], [-2.81, 5.09, 9.37], [-1.4, 7.56, 9.35], [-2.81, 6.68, 11.66], [-1.4, 9.15, 11.66], [-2.81, 8.26, 13.95], [-1.41, 5.78, 13.94], [2.75, 9.81, 16.18], [-1.45, 7.33, 16.17], [2.8, 3.51, 7.09], [-1.4, 10.92, 6.97], [-2.81, 10.03, 9.37], [-1.4, 12.5, 9.35], [-2.81, 11.62, 11.66], [4.21, 4.21, 11.66], [2.81, 3.34, 13.96], [-1.41, 10.74, 13.98], [-2.81, 9.83, 16.23], [-1.38, 12.47, 16.22], [-0.0, 3.51, 7.09], [-4.21, 10.92, 6.97], [-0.0, 0.16, 9.37], [1.4, 2.63, 9.35], [-0.0, 1.75, 11.66], [1.4, 4.21, 11.66], [-0.01, 3.34, 13.97], [-4.21, 10.74, 13.96], [-5.53, 9.87, 16.34], [1.41, 2.46, 16.19], [-0.0, 8.44, 7.09], [1.4, 5.99, 6.97], [-0.0, 5.09, 9.37], [1.4, 7.56, 9.35], [0.0, 6.68, 11.66], [1.4, 9.15, 11.66], [-0.0, 8.27, 13.96], [1.4, 5.79, 13.95], [-0.02, 4.95, 16.23], [1.46, 7.35, 16.23], [-0.0, 13.38, 7.09], [1.4, 10.92, 6.97], [-0.0, 10.03, 9.37], [-4.21, 7.56, 9.35], [-0.0, 11.62, 11.66], [-4.21, 9.15, 11.66], [0.0, 13.22, 13.97], [1.38, 10.71, 13.93], [-0.05, 9.81, 16.32], [1.37, 12.19, 16.18], [2.8, 8.44, 7.09], [4.21, 5.99, 6.97], [2.81, 5.09, 9.37], [-1.4, 2.63, 9.35], [2.81, 6.68, 11.66], [-1.4, 4.21, 11.66], [2.81, 8.25, 13.92], [4.24, 5.8, 13.97], [2.88, 5.0, 16.22], [4.18, 7.42, 16.29], [1.66, 4.63, 31.43], [3.65, 7.71, 31.2], [-1.04, 5.38, 30.4], [1.55, 6.69, 29.33], [2.44, 9.3, 28.78], [0.64, 4.09, 28.39], [1.37, 6.62, 26.42], [-2.32, 4.72, 26.1], [0.46, 4.03, 25.48], [1.21, 8.64, 24.34], [-1.62, 3.01, 23.72], [0.3, 6.05, 23.39], [1.06, 8.6, 21.38], [-0.81, 3.33, 21.07], [0.12, 5.98, 20.5], [2.76, 7.26, 19.18], [-1.87, 4.99, 18.63], [1.7, 4.59, 18.57], [-0.21, 7.92, 31.43], [1.78, 11.0, 31.2], [-2.91, 8.67, 30.4], [-0.32, 9.98, 29.33], [0.57, 12.59, 28.78], [-1.23, 7.38, 28.39], [-0.5, 9.92, 26.42], [-4.19, 8.01, 26.1], [-1.41, 7.32, 25.48], [-0.66, 11.93, 24.34], [-3.49, 6.3, 23.72], [-1.57, 9.34, 23.39], [-0.82, 11.86, 21.4], [-2.68, 6.66, 21.06], [-1.78, 9.27, 20.52], [0.91, 10.65, 19.23], [-3.95, 8.42, 18.56], [-0.05, 8.04, 18.53], [-2.08, 11.21, 31.43], [-0.09, 14.29, 31.2], [0.83, 2.09, 30.4], [3.42, 3.4, 29.33], [4.32, 6.01, 28.78], [-3.1, 10.68, 28.39], [3.24, 3.33, 26.42], [-0.45, 1.43, 26.1], [-3.28, 10.61, 25.48], [3.08, 5.35, 24.34], [-5.36, 9.59, 23.72], [2.17, 2.76, 23.39], [2.9, 5.29, 21.39], [-4.59, 9.92, 21.06], [1.99, 2.62, 20.54], [4.5, 4.01, 19.28], [-0.07, 1.63, 18.62], [-1.87, 11.22, 18.5]], "relaxed_positions_A": [[-2.81, 8.44, 7.09], [-1.4, 5.99, 6.97], [-2.81, 5.09, 9.37], [-1.4, 7.56, 9.35], [-2.81, 6.68, 11.66], [-1.4, 9.15, 11.66], [-2.81, 8.24, 13.96], [-1.4, 5.78, 13.95], [2.73, 9.81, 16.21], [-1.43, 7.33, 16.19], [2.8, 3.51, 7.09], [-1.4, 10.92, 6.97], [-2.81, 10.03, 9.37], [-1.4, 12.5, 9.35], [-2.81, 11.62, 11.66], [4.21, 4.21, 11.66], [2.81, 3.31, 13.96], [-1.4, 10.73, 13.99], [-2.82, 9.83, 16.23], [-1.38, 12.44, 16.22], [-0.0, 3.51, 7.09], [-4.21, 10.92, 6.97], [-0.0, 0.16, 9.37], [1.4, 2.63, 9.35], [0.0, 1.75, 11.66], [1.4, 4.21, 11.66], [-0.0, 3.32, 13.98], [-4.21, 10.73, 13.97], [-5.55, 9.88, 16.34], [1.41, 2.44, 16.2], [-0.0, 8.44, 7.09], [1.4, 5.99, 6.97], [-0.0, 5.09, 9.37], [1.4, 7.56, 9.35], [0.0, 6.68, 11.66], [1.4, 9.15, 11.66], [0.01, 8.25, 13.98], [1.41, 5.77, 13.96], [-0.02, 4.94, 16.24], [1.45, 7.32, 16.21], [-0.0, 13.38, 7.09], [1.4, 10.92, 6.97], [-0.0, 10.03, 9.37], [-4.21, 7.56, 9.35], [0.0, 11.62, 11.66], [-4.21, 9.15, 11.66], [0.01, 13.2, 13.99], [1.38, 10.7, 13.95], [-0.06, 9.82, 16.36], [1.38, 12.2, 16.19], [2.8, 8.44, 7.09], [4.21, 5.99, 6.97], [2.81, 5.09, 9.37], [-1.4, 2.63, 9.35], [2.81, 6.68, 11.66], [-1.4, 4.21, 11.66], [2.81, 8.23, 13.93], [4.24, 5.79, 13.98], [2.88, 4.96, 16.23], [4.18, 7.4, 16.25], [1.64, 4.63, 31.52], [3.63, 7.7, 31.29], [-1.06, 5.37, 30.49], [1.53, 6.68, 29.42], [2.42, 9.29, 28.88], [0.62, 4.09, 28.48], [1.35, 6.62, 26.52], [-2.34, 4.72, 26.19], [0.44, 4.02, 25.57], [1.19, 8.64, 24.43], [-1.64, 3.0, 23.81], [0.28, 6.04, 23.49], [1.03, 8.6, 21.46], [-0.86, 3.34, 21.13], [0.09, 5.97, 20.55], [2.71, 7.27, 19.31], [-1.87, 4.98, 18.65], [1.7, 4.62, 18.59], [-0.23, 7.92, 31.52], [1.76, 10.99, 31.29], [-2.93, 8.66, 30.49], [-0.34, 9.97, 29.42], [0.55, 12.58, 28.88], [-1.25, 7.38, 28.48], [-0.52, 9.91, 26.52], [-4.21, 8.01, 26.19], [-1.43, 7.32, 25.57], [-0.68, 11.93, 24.43], [-3.51, 6.3, 23.81], [-1.59, 9.33, 23.49], [-0.86, 11.86, 21.48], [-2.71, 6.68, 21.1], [-1.78, 9.28, 20.55], [0.89, 10.63, 19.31], [-3.99, 8.43, 18.59], [-0.06, 8.03, 18.57], [-2.1, 11.21, 31.52], [-0.11, 14.28, 31.29], [0.81, 2.08, 30.49], [3.4, 3.39, 29.42], [4.29, 6.0, 28.88], [-3.12, 10.67, 28.48], [3.22, 3.33, 26.52], [-0.47, 1.42, 26.19], [-3.3, 10.61, 25.57], [3.06, 5.34, 24.43], [-5.38, 9.59, 23.81], [2.15, 2.75, 23.49], [2.86, 5.28, 21.48], [-4.62, 9.93, 21.11], [1.95, 2.64, 20.57], [4.47, 4.0, 19.35], [-0.14, 1.63, 18.65], [-1.89, 11.22, 18.53]], "largest_force_eV_per_A": 0.019}, "notes_on_the_results": {"warnings": ["NbSb₂ has few states at its Fermi level, which its faces, strain or doping can therefore move, and it's calculated without spin–orbit coupling."]}, "run_times": ["structure search with the learned potential PET-MAD and D3 (114 atoms): 159 s on 16 vCPUs (AMD EPYC).", "r²SCAN+rVV10 relaxation of a slab in our DFT code, 3 runs (54 to 114 atoms): 63 to 226 s each on 16 vCPUs (Intel Xeon).", "r²SCAN+rVV10 single point of a slab in our DFT code (114 atoms): 342 s on 60 vCPUs (Intel Xeon).", "r²SCAN+rVV10 single point of a slab in our DFT code, 2 runs (54 to 60 atoms): 163 to 270 s each on 16 vCPUs (Intel Xeon)."]}